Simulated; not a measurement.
{"formula": "CHCuN7", "space_group": "P2_12_12_1", "property": "orbital make-up of the electronic states", "method": {"name": "r²SCAN+rVV10, with Löwdin's projections of the states", "program": "our DFT code", "known_error": "In our tests on 61 crystals, our DFT code and VASP agreed within 0.05 eV on a centre and 1 point on a share nine times in ten, but another choice of orbitals often changes a share by 10 to 60% of itself, and typically moves a centre by 0.1 eV, or by 0.3 for an early metal's d and 0.7 for a metal's p."}, "notes": ["Our DFT code projects the states on free atoms' orbitals, made orthogonal by Löwdin's method, and our own script averages over energy, so counts and shares are approximate.", "A shell's centre is the mean energy of the middle 80% of its filled states, over all its element's atoms, and its marks are the means around their 10% and 90% points. Its count includes its share of the bonds, so a formally empty shell has one too.", "Energies are from the valence-band top, and states are counted down to −12 eV. A shell may have gaps between its marks, so its centre is a mean and needn't be a level. Weight in a distant band can pull a mark far out, and the centre too.", "The shares of the highest filled and the lowest empty state are means over any states that are degenerate with them. Those within 0.3 eV can differ, since a flatter band nearby can outweigh that state.", "The rest of the states lies in shells that aren't named, such as most elements' outer s, or in no orbital, as between the atoms. Most metals' empty p shells aren't projected on, so their neighbours' counts and shares take in part of that weight.", "The remaining notes are on the crystal's structure and ground state.", "r²SCAN makes azides too stable beside N₂. So an azide can seem stable though the real one would release energy by giving off N₂.", "Without a U, the gap in r²SCAN+rVV10 of a compound with moments on an open d shell can be several times too narrow.", "r²SCAN+rVV10 can choose the wrong magnetic order, or give one to a crystal that really has none."], "caution": "Some of these results are doubtful; see the notes after them.", "structure": {"cell": {"a": 6.688, "b": 7.361, "c": 9.545}, "sites": [["Cu", "4a", 0.0879, 0.2349, 0.4825], ["C", "4a", 0.1748, 0.9979, 0.7392], ["N", "4a", 0.0063, 1.0046, 0.2307], ["N", "4a", 0.0733, 0.9041, 0.1292], ["N", "4a", 0.1628, 0.0678, 0.3018], ["N", "4a", 0.169, 0.6071, 0.9712], ["N", "4a", 0.1776, 0.443, 0.9825], ["N", "4a", 0.1833, 0.2884, 0.9909], ["N", "4a", 0.2273, 0.1013, 0.6314], ["H", "4a", 0.0224, 0.9736, 0.7711]], "relaxed_in": "r²SCAN+rVV10", "starting_structure": "a measured one from the Crystallography Open Database"}, "values": {"filled_shells": {"Cu 3d": {"electrons_per_atom": 9.3, "centre_eV": -2.37, "lower_mark_eV": -4.8, "upper_mark_eV": -0.6}, "C 2p": {"electrons_per_atom": 2.6, "centre_eV": -6.43, "lower_mark_eV": -11.6, "upper_mark_eV": -2.1}, "N 2p": {"electrons_per_atom": 3.3, "centre_eV": -5.13, "lower_mark_eV": -10.1, "upper_mark_eV": -1.1}, "H 1s": {"electrons_per_atom": 0.7, "centre_eV": -7.71, "lower_mark_eV": -11.7, "upper_mark_eV": -5.8}}, "shares_within_0.3_eV_of_the_valence_band_top_percent": {"N 2p": 57, "Cu 3d": 34, "C 2p": 1, "the rest": 8}, "shares_within_0.3_eV_of_the_conduction_band_bottom_percent": {"Cu 3d": 50, "N 2p": 40, "C 2p": 1, "the rest": 9}, "shares_of_the_highest_filled_state_percent": {"N 2p": 53, "Cu 3d": 38, "C 2p": 1, "the rest": 8}, "shares_of_the_lowest_empty_state_percent": {"Cu 3d": 50, "N 2p": 40, "the rest": 10}}, "ground_state": {"method": "r²SCAN+rVV10", "program": "our DFT code", "energy_above_hull_meV_per_atom": 435, "magnetic_order": "antiferromagnetic"}, "notes_on_the_results": {"notes": ["What a shell has below the lowest energy that is counted, as in the 2s bands of N, O and F, is left out, so its count can be short. That limit may run through a band here, so the marks and centres of C 2p, N 2p and H 1s may depend on it."]}, "run_times": {"this_property": ["Our DFT code, r²SCAN+rVV10 single point with density of states (40 atoms, 48 k-points, 432-point k-mesh for the density of states, spin-polarised): 6.9 min on 16 vCPUs (AMD EPYC)."]}}